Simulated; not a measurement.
{"material": "In₀.₁₈₇₅Al₀.₆₂₅Ga₀.₁₈₇₅N/In₀.₁₂₅Al₀.₈₇₅N on GaN(0001)", "family": "junctions of wurtzite nitrides and oxides", "design": {"substrate": "GaN", "face": "0001", "first": "In0.1875Al0.625Ga0.1875N", "second": "In0.125Al0.875N"}, "junction": "In₀.₁₈₇₅Al₀.₆₂₅Ga₀.₁₈₇₅N/In₀.₁₂₅Al₀.₈₇₅N on GaN(0001)", "substrate": "GaN", "face": "0001", "method": "VASP. Each layer is strained to the substrate's lattice and relaxed in r²SCAN+rVV10. Its band edges are HSE06's, plus the shift that spin–orbit coupling gives the valence edge in r²SCAN. A superlattice of the two, relaxed in r²SCAN, lines them up. An alloy's conduction edge is the centre of its lowest unfolded valley.", "check_against_measurements": {"summary": "Against ten measured wurtzite junctions, all with GaN or ZnO as one side, changes in the barrier for holes were worse than predicting none. That comes from ScAlN on GaN, which missed a second-hand value (Jin et al., 2020, as quoted by Lonergan et al., 2026) by 0.79 eV. Our DFT code gives the same barrier within 0.01, and the cause is unchecked. Scandium was left out of these rules after that was seen. The other nine missed by 0.07 on average, where their measured barriers average only 0.11 and none is over 0.25, so they miss the bar too. Of four barriers for electrons, two came out at about half the measured value, and one at over twice it. Larger barriers are unchecked, and the gaps weren't scored.", "properties": {"barrier for electrons": {"bar": "missed, with only four measured junctions against the six needed, which were 0.18 eV off on barriers that average 0.33", "least_change_taken_as_resolved": "0.35 eV"}, "barrier for holes": {"bar": "missed, with an error in a change of 0.25 eV, or 0.09 without one junction with scandium, where predicting no change has 0.17 and the bar is half of that", "least_change_taken_as_resolved": "0.35 eV"}}, "failed": {"barrier for holes, counting one junction with scandium, which was then left out of the family": "an error in a change of 0.25 eV, against a bar of 0.09 and 0.17 for predicting no change"}}, "limits": "The atoms are at rest and the interfaces abrupt. Each layer is taken as coherent and uniform, whether or not it could be grown so. This method's gaps are mostly too small, by up to about 0.3 eV in cubic III–V compounds, 0.5 in cubic II–VI ones and 0.9 in ZnO, so it can close a narrow gap that is really open. On this polar face the layers' polarisation gives them fields. The barriers are the steps at the interfaces, without those. An alloy's small cell can split its top valence bands without any strain, which lifts its valence edge. The small cell also mixes the valleys, so the conduction edge can lie 0.3 eV above the cell's lowest level, and is then uncertain by about 0.1. The line-up is the mean over two cuts of the alloy's cell, of which the first is shown.", "definition": "A barrier is the step in energy that a carrier meets in passing from the first layer into the second, as the mean of the superlattice's two interfaces. For electrons it is the second layer's conduction edge less the first's, and for holes the first layer's valence edge less the second's.", "barriers_eV": {"HSE06": {"electrons": 0.483, "holes": 0.189}, "HSE06 with spin–orbit coupling": {"electrons": 0.483, "holes": 0.191}}, "alignment_as_calculated": "of type I, with both carriers in the first layer, though its smaller barrier is near enough to zero for the method's error to change the type", "fields_along_0001_in_the_superlattices_layers_MV_per_cm": [-2.7, 2.9], "first_layer": {"material": "In0.1875Al0.625Ga0.1875N", "cell": "one special quasirandom structure of 32 atoms", "unstrained_a_by_Vegards_law_A": 3.199, "mean_strain_in_plane_percent": -0.53, "strain_along_growth_axis_percent": 0.56, "mean_tensile_stress_in_plane_GPa": -2.1, "mean_bond_lengths_A": {"Al–N": 1.906, "Ga–N": 1.951, "In–N": 2.095}, "band_gap_eV": {"HSE06": 3.666, "HSE06 with spin–orbit coupling": 3.664}, "HSE06_valleys_above_conduction_edge_eV": {"Γ": [0.0], "U": [1.85, 1.79, 1.8], "K": [2.31], "M": [2.69, 2.71, 2.66]}, "r2SCAN_splitting_of_top_two_valence_bands_by_strain_and_the_cells_low_symmetry_eV": 0.044, "structure_before_relaxing": {"cell_A": [[6.364, 0.0, 0.0], [-3.182, 5.511, 0.0], [0.0, 0.0, 10.331]], "symbols": ["In", "N", "Ga", "N", "Al", "N", "Al", "N", "Ga", "N", "In", "N", "Al", "N", "Al", "N", "Al", "N", "Al", "N", "Al", "N", "In", "N", "Al", "N", "Al", "N", "Al", "N", "Ga", "N"], "positions_A": [[0.0, 1.837, 1.291], [0.0, 1.837, 3.228], [1.591, 0.919, 3.874], [1.591, 0.919, 0.646], [0.0, 1.837, 6.457], [0.0, 1.837, 8.394], [1.591, 0.919, 9.04], [1.591, 0.919, 5.811], [-1.591, 4.593, 1.291], [-1.591, 4.593, 3.228], [0.0, 3.674, 3.874], [0.0, 3.674, 0.646], [-1.591, 4.593, 6.457], [-1.591, 4.593, 8.394], [0.0, 3.674, 9.04], [0.0, 3.674, 5.811], [3.182, 1.837, 1.291], [3.182, 1.837, 3.228], [4.773, 0.919, 3.874], [4.773, 0.919, 0.646], [3.182, 1.837, 6.457], [3.182, 1.837, 8.394], [4.773, 0.919, 9.04], [4.773, 0.919, 5.811], [1.591, 4.593, 1.291], [1.591, 4.593, 3.228], [3.182, 3.674, 3.874], [3.182, 3.674, 0.646], [1.591, 4.593, 6.457], [1.591, 4.593, 8.394], [3.182, 3.674, 9.04], [3.182, 3.674, 5.811]]}, "structure_after_relaxing": {"cell_A": [[6.364, 0.0, 0.0], [-3.182, 5.511, 0.0], [0.0, 0.0, 10.356]], "symbols": ["In", "N", "Ga", "N", "Al", "N", "Al", "N", "Ga", "N", "In", "N", "Al", "N", "Al", "N", "Al", "N", "Al", "N", "Al", "N", "In", "N", "Al", "N", "Al", "N", "Al", "N", "Ga", "N"], "positions_A": [[0.042, 1.847, 1.301], [-0.034, 1.714, 3.404], [1.595, 0.897, 3.937], [1.748, 0.907, 0.526], [0.007, 1.821, 6.484], [0.117, 1.892, 8.384], [1.614, 0.928, 8.987], [1.592, 0.892, 5.898], [-1.584, 4.615, 1.213], [-1.727, 4.636, 3.168], [-0.018, 3.715, 3.945], [0.056, 3.811, 0.542], [-1.615, 4.586, 6.515], [-1.576, 4.608, 8.42], [0.018, 3.683, 8.979], [-0.016, 3.675, 6.053], [3.175, 1.836, 1.329], [3.202, 1.856, 3.268], [4.759, 0.895, 3.916], [4.649, 0.858, 0.792], [3.168, 1.848, 6.414], [3.058, 1.886, 8.284], [4.743, 0.915, 9.043], [4.762, 0.901, 5.858], [1.6, 4.597, 1.298], [1.705, 4.654, 3.2], [3.175, 3.687, 3.865], [3.146, 3.643, 0.673], [1.608, 4.572, 6.466], [1.585, 4.468, 8.328], [3.17, 3.657, 9.046], [3.188, 3.68, 5.795]]}}, "second_layer": {"material": "In0.125Al0.875N", "cell": "one special quasirandom structure of 32 atoms", "unstrained_a_by_Vegards_law_A": 3.157, "mean_strain_in_plane_percent": 0.79, "strain_along_growth_axis_percent": -0.35, "mean_tensile_stress_in_plane_GPa": 3.5, "mean_bond_lengths_A": {"Al–N": 1.909, "In–N": 2.1}, "band_gap_eV": {"HSE06": 4.338, "HSE06 with spin–orbit coupling": 4.338}, "HSE06_valleys_above_conduction_edge_eV": {"Γ": [0.0], "U": [1.48, 1.49, 1.48], "K": [1.84], "M": [2.26, 2.24, 2.26]}, "r2SCAN_splitting_of_top_two_valence_bands_by_strain_and_the_cells_low_symmetry_eV": 0.122, "structure_before_relaxing": {"cell_A": [[6.364, 0.0, 0.0], [-3.182, 5.511, 0.0], [0.0, 0.0, 10.078]], "symbols": ["In", "N", "Al", "N", "Al", "N", "Al", "N", "Al", "N", "In", "N", "Al", "N", "Al", "N", "Al", "N", "Al", "N", "Al", "N", "Al", "N", "Al", "N", "Al", "N", "Al", "N", "Al", "N"], "positions_A": [[0.0, 1.837, 1.26], [0.0, 1.837, 3.149], [1.591, 0.919, 3.779], [1.591, 0.919, 0.63], [0.0, 1.837, 6.299], [0.0, 1.837, 8.189], [1.591, 0.919, 8.818], [1.591, 0.919, 5.669], [-1.591, 4.593, 1.26], [-1.591, 4.593, 3.149], [0.0, 3.674, 3.779], [0.0, 3.674, 0.63], [-1.591, 4.593, 6.299], [-1.591, 4.593, 8.189], [0.0, 3.674, 8.818], [0.0, 3.674, 5.669], [3.182, 1.837, 1.26], [3.182, 1.837, 3.149], [4.773, 0.919, 3.779], [4.773, 0.919, 0.63], [3.182, 1.837, 6.299], [3.182, 1.837, 8.189], [4.773, 0.919, 8.818], [4.773, 0.919, 5.669], [1.591, 4.593, 1.26], [1.591, 4.593, 3.149], [3.182, 3.674, 3.779], [3.182, 3.674, 0.63], [1.591, 4.593, 6.299], [1.591, 4.593, 8.189], [3.182, 3.674, 8.818], [3.182, 3.674, 5.669]]}, "structure_after_relaxing": {"cell_A": [[6.364, 0.0, 0.0], [-3.182, 5.511, 0.0], [0.0, 0.0, 10.091]], "symbols": ["In", "N", "Al", "N", "Al", "N", "Al", "N", "Al", "N", "In", "N", "Al", "N", "Al", "N", "Al", "N", "Al", "N", "Al", "N", "Al", "N", "Al", "N", "Al", "N", "Al", "N", "Al", "N"], "positions_A": [[-0.0, 1.823, 1.212], [-0.0, 1.698, 3.331], [1.598, 0.904, 3.81], [1.73, 0.857, 0.556], [-0.0, 1.807, 6.335], [-0.0, 1.82, 8.252], [1.617, 0.911, 8.773], [1.601, 0.899, 5.729], [-1.598, 4.612, 1.183], [-1.717, 4.679, 3.086], [0.0, 3.72, 3.814], [0.0, 3.822, 0.577], [-1.614, 4.589, 6.344], [-1.616, 4.591, 8.229], [0.0, 3.694, 8.759], [-0.0, 3.671, 5.941], [3.182, 1.826, 1.23], [3.182, 1.835, 3.18], [4.766, 0.904, 3.81], [4.634, 0.857, 0.556], [3.182, 1.84, 6.282], [3.182, 1.85, 8.177], [4.747, 0.911, 8.773], [4.763, 0.899, 5.729], [1.598, 4.612, 1.183], [1.717, 4.679, 3.086], [3.182, 3.693, 3.738], [3.182, 3.661, 0.63], [1.614, 4.589, 6.344], [1.616, 4.591, 8.229], [3.182, 3.663, 8.812], [3.182, 3.676, 5.674]]}}, "superlattice_before_relaxing": {"cell_A": [[6.364, 0.0, 0.0], [-3.182, 5.511, 0.0], [0.0, 0.0, 30.67]], "symbols": ["In", "N", "Ga", "N", "Al", "N", "Al", "N", "Ga", "N", "In", "N", "Al", "N", "Al", "N", "Al", "N", "Al", "N", "Al", "N", "In", "N", "Al", "N", "Al", "N", "Al", "N", "Ga", "N", "In", "N", "Ga", "N", "Ga", "N", "In", "N", "Al", "N", "Al", "N", "Al", "N", "Al", "N", "In", "N", "Al", "N", "Al", "N", "Al", "N", "Al", "N", "In", "N", "Al", "N", "Al", "N", "Al", "N", "Al", "N", "Al", "N", "Al", "N", "Al", "N", "Al", "N", "Al", "N", "Al", "N", "In", "N", "Al", "N", "Al", "N", "In", "N", "Al", "N", "Al", "N", "Al", "N", "Al", "N"], "positions_A": [[0.042, 1.847, 1.301], [-0.034, 1.714, 3.404], [1.595, 0.897, 3.937], [1.748, 0.907, 0.526], [0.007, 1.821, 6.484], [0.117, 1.892, 8.384], [1.614, 0.928, 8.987], [1.592, 0.892, 5.898], [-1.584, 4.615, 1.213], [-1.727, 4.636, 3.168], [-0.018, 3.715, 3.945], [0.056, 3.811, 0.542], [-1.615, 4.586, 6.515], [-1.576, 4.608, 8.42], [0.018, 3.683, 8.979], [-0.016, 3.675, 6.053], [3.175, 1.836, 1.329], [3.202, 1.856, 3.268], [4.759, 0.895, 3.916], [4.649, 0.858, 0.792], [3.168, 1.848, 6.414], [3.058, 1.886, 8.284], [4.743, 0.915, 9.043], [4.762, 0.901, 5.858], [1.6, 4.597, 1.298], [1.705, 4.654, 3.2], [3.175, 3.687, 3.865], [3.146, 3.643, 0.673], [1.608, 4.572, 6.466], [1.585, 4.468, 8.328], [3.17, 3.657, 9.046], [3.188, 3.68, 5.795], [0.042, 1.847, 11.656], [-0.034, 1.714, 13.759], [1.595, 0.897, 14.293], [1.748, 0.907, 10.882], [-1.584, 4.615, 11.568], [-1.727, 4.636, 13.524], [-0.018, 3.715, 14.301], [0.056, 3.811, 10.898], [3.175, 1.836, 11.684], [3.202, 1.856, 13.624], [4.759, 0.895, 14.272], [4.649, 0.858, 11.148], [1.6, 4.597, 11.653], [1.705, 4.654, 13.556], [3.175, 3.687, 14.22], [3.146, 3.643, 11.029], [-0.0, 1.823, 16.745], [-0.0, 1.698, 18.864], [1.598, 0.904, 19.343], [1.73, 0.857, 16.089], [-0.0, 1.807, 21.869], [-0.0, 1.82, 23.786], [1.617, 0.911, 24.306], [1.601, 0.899, 21.262], [-1.598, 4.612, 16.717], [-1.717, 4.679, 18.619], [-0.0, 3.72, 19.347], [-0.0, 3.822, 16.11], [-1.614, 4.589, 21.878], [-1.616, 4.591, 23.762], [-0.0, 3.694, 24.293], [-0.0, 3.671, 21.475], [3.182, 1.826, 16.763], [3.182, 1.835, 18.714], [4.766, 0.904, 19.343], [4.634, 0.857, 16.089], [3.182, 1.84, 21.815], [3.182, 1.85, 23.711], [4.747, 0.911, 24.306], [4.763, 0.899, 21.262], [1.598, 4.612, 16.717], [1.717, 4.679, 18.619], [3.182, 3.693, 19.272], [3.182, 3.661, 16.164], [1.614, 4.589, 21.878], [1.616, 4.591, 23.762], [3.182, 3.663, 24.345], [3.182, 3.676, 21.207], [-0.0, 1.823, 26.836], [-0.0, 1.698, 28.956], [1.598, 0.904, 29.434], [1.73, 0.857, 26.18], [-1.598, 4.612, 26.808], [-1.717, 4.679, 28.71], [-0.0, 3.72, 29.438], [-0.0, 3.822, 26.201], [3.182, 1.826, 26.854], [3.182, 1.835, 28.805], [4.766, 0.904, 29.434], [4.634, 0.857, 26.18], [1.598, 4.612, 26.808], [1.717, 4.679, 28.71], [3.182, 3.693, 29.363], [3.182, 3.661, 26.255]]}, "superlattice_after_relaxing": {"cell_A": [[6.364, 0.0, 0.0], [-3.182, 5.511, 0.0], [0.0, 0.0, 30.67]], "symbols": ["In", "N", "Ga", "N", "Al", "N", "Al", "N", "Ga", "N", "In", "N", "Al", "N", "Al", "N", "Al", "N", "Al", "N", "Al", "N", "In", "N", "Al", "N", "Al", "N", "Al", "N", "Ga", "N", "In", "N", "Ga", "N", "Ga", "N", "In", "N", "Al", "N", "Al", "N", "Al", "N", "Al", "N", "In", "N", "Al", "N", "Al", "N", "Al", "N", "Al", "N", "In", "N", "Al", "N", "Al", "N", "Al", "N", "Al", "N", "Al", "N", "Al", "N", "Al", "N", "Al", "N", "Al", "N", "Al", "N", "In", "N", "Al", "N", "Al", "N", "In", "N", "Al", "N", "Al", "N", "Al", "N", "Al", "N"], "positions_A": [[0.0, 1.757, 1.301], [-0.027, 1.716, 3.414], [1.611, 0.922, 3.94], [1.754, 0.869, 0.594], [0.017, 1.839, 6.462], [0.126, 1.903, 8.359], [1.617, 0.934, 8.957], [1.602, 0.908, 5.896], [-1.629, 4.607, 1.316], [-1.736, 4.653, 3.243], [0.012, 3.727, 3.892], [0.041, 3.794, 0.887], [-1.603, 4.595, 6.487], [-1.567, 4.617, 8.391], [0.023, 3.69, 8.948], [-0.008, 3.685, 6.02], [3.194, 1.825, 1.292], [3.232, 1.867, 3.249], [4.775, 0.916, 3.945], [4.623, 0.822, 0.609], [3.173, 1.856, 6.414], [3.064, 1.891, 8.276], [4.757, 0.923, 9.007], [4.766, 0.914, 5.869], [1.629, 4.616, 1.333], [1.748, 4.697, 3.223], [3.184, 3.692, 3.891], [3.14, 3.643, 0.628], [1.607, 4.579, 6.449], [1.587, 4.476, 8.308], [3.178, 3.668, 9.003], [3.19, 3.682, 5.805], [0.048, 1.856, 11.633], [-0.031, 1.72, 13.756], [1.629, 0.896, 14.211], [1.744, 0.909, 10.85], [-1.583, 4.614, 11.522], [-1.725, 4.628, 13.48], [-0.007, 3.737, 14.266], [0.058, 3.812, 10.865], [3.179, 1.846, 11.616], [3.202, 1.87, 13.536], [4.731, 0.887, 14.167], [4.659, 0.863, 11.115], [1.607, 4.596, 11.597], [1.712, 4.644, 13.491], [3.174, 3.679, 14.168], [3.152, 3.651, 10.978], [-0.026, 1.753, 16.778], [-0.006, 1.693, 18.896], [1.591, 0.91, 19.379], [1.732, 0.821, 16.146], [-0.004, 1.813, 21.883], [-0.004, 1.823, 23.788], [1.609, 0.912, 24.314], [1.599, 0.904, 21.283], [-1.632, 4.599, 16.811], [-1.744, 4.683, 18.686], [-0.001, 3.72, 19.343], [-0.01, 3.804, 16.386], [-1.614, 4.59, 21.89], [-1.618, 4.593, 23.765], [-0.005, 3.693, 24.3], [-0.005, 3.673, 21.474], [3.181, 1.817, 16.771], [3.182, 1.838, 18.725], [4.764, 0.91, 19.386], [4.605, 0.815, 16.06], [3.176, 1.839, 21.845], [3.177, 1.849, 23.726], [4.747, 0.912, 24.311], [4.755, 0.903, 21.288], [1.614, 4.607, 16.791], [1.736, 4.69, 18.671], [3.176, 3.688, 19.332], [3.176, 3.659, 16.126], [1.604, 4.589, 21.894], [1.609, 4.592, 23.767], [3.179, 3.667, 24.343], [3.175, 3.671, 21.242], [-0.005, 1.826, 26.855], [-0.003, 1.701, 28.979], [1.625, 0.902, 29.388], [1.72, 0.858, 26.18], [-1.603, 4.609, 26.801], [-1.722, 4.671, 28.694], [0.004, 3.742, 29.441], [-0.004, 3.82, 26.197], [3.18, 1.833, 26.829], [3.183, 1.846, 28.751], [4.738, 0.896, 29.395], [4.636, 0.858, 26.175], [1.597, 4.61, 26.793], [1.72, 4.674, 28.679], [3.176, 3.686, 29.35], [3.18, 3.665, 26.236]]}, "run_times": ["r²SCAN+rVV10 relaxation of a strained layer in VASP, 2 runs (32 atoms): 921 to 1,568 s each on 16 vCPUs (AMD EPYC).", "r²SCAN and HSE06 levels of a strained layer in VASP, 2 runs (32 atoms): 1,103 to 1,230 s each on 16 vCPUs (AMD EPYC).", "r²SCAN levels of a strained layer, without and with spin–orbit coupling, in VASP, 2 runs (32 atoms): 487 to 554 s each on 16 vCPUs (AMD EPYC).", "r²SCAN relaxation of the superlattice in VASP, 2 runs (96 atoms): 934 to 954 s each on 60 vCPUs (AMD EPYC)."]}